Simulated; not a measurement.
{"fragment": "CH3C(C)CH2", "formula": "C4H5", "face": "γ-TiAl(110)", "about": "Part of a network of reactions for the thermal atomic layer deposition of TiAl on itself. The slab was cut from the crystal at rev-vdW-DF2's lattice (a = 2.808, c = 4.064 Å), and is 8.4 Å thick, with its lowest 57% of atoms held and Al outermost. Its indices are those of the usual four-atom cell, whose a is √2 times that one. In rev-vdW-DF2 it had the lowest surface energy, by only 1 to 3%, of 8 endings of 5 low-index faces that aren't polar, each in its smallest cell, at chemical potentials midway between those of the film's equilibria with its two neighbouring solids. In rev-vdW-DF2's tests of this slab with Cl, CO and an adatom, a finer k-mesh than the energies' moved an energy of adsorption by up to 0.02 eV (1.3%), a wider cell (where the site was the same) by 0.02 eV (1.4%), and more held layers by 0.09 eV (6.0%), where the percentages are of those energies' mean size. The film is taken to be this form of the crystal, though it may grow in another, or be amorphous. The clean slab has no moment in rev-vdW-DF2, but r²SCAN+rVV10 has a magnetic state that is 5 meV an atom lower, which isn't used.", "method": "Plane-wave PAW DFT. rev-vdW-DF2 made the structures and vibrations, from starts that learned potentials proposed, and r²SCAN+rVV10, optB88-vdW and RPBE are single points on those structures. optB88-vdW is close kin to rev-vdW-DF2, so their agreement shows little, and RPBE has no dispersion, so it binds large fragments too weakly. A star marks what is adsorbed. Each fragment is alone in its cell on a clean face, where a film that grows is crowded and rough. Energies are electronic, with no zero-point energy unless they say so. The slab is Al48Ti36, with its lowest 48 atoms held, in a cell of 1.37 nm² by 25 Å, with a dipole correction. Its k-mesh is 2×2 shifted for structures and 3×3 for energies, which are extrapolated from a Gaussian smearing of 0.2 eV. Each energy had a search for lower electronic states. rev-vdW-DF2's also tested for a magnet, and the other methods have spin only where it found one. Free molecules and solids were relaxed in rev-vdW-DF2 too, in cells and meshes of their own, and each method has one cutoff for them and the slab. Atoms count as bonded within 1.22 times the sum of their covalent radii plus 0.1 Å, and hollows of different stacking aren't told apart. Wavenumbers are with the slab held still, so by the reduced mass the stretch of a bond to one of its atoms is too low, by up to about half where that atom is much the lighter.", "search": "The learned potential PET-MAD relaxed 112 starts, which were made by docking it at random sites. It then tried 64 changes to the lowest. Another learned potential relaxed 144 more starts. DFT relaxed 5 of the proposed structures.", "known_errors": ["Against 9 binding energies of H, O and small molecules on Ru, Rh and Ir, derived from measurements, the mean absolute error was 0.33 eV (29% of the mean size) in rev-vdW-DF2, 0.49 (43%) in r²SCAN+rVV10, 0.33 (29%) in optB88-vdW and 0.29 (25%) in RPBE. In rev-vdW-DF2, all of them were too strong. RPBE's error is mostly that of NH₃ and two alkanes, which it binds too weakly or not at all. In rev-vdW-DF2, 7 differences between them of over 0.2 eV (0.61 on average) were 25% off, and 100% had the right sign. So rev-vdW-DF2 missed our pass mark (0.2 eV and 25%, with differences under 50% off and 85% right in sign). Trends between faces are barely tested. No measured case had a halogen, a precursor or a large ligand, or was on Mo or a compound.", "A random 75 early fragments were searched again, about three times as hard and from another seed. In rev-vdW-DF2 that found a state over 0.1 eV lower (3% of a mean formation energy) in 6 of them, by at most 0.8 eV. The larger ones among them had had about 50 to 65 starts on PET-MAD, where later ones have 112."], "first_starts_that_became_something_else_on_PET-MAD": {"cyclo[C(CH3)CCH2]*": 8}, "formation_energy_eV": {"reaction": "4 CH4(g) → CH3C(C)CH2* + 5.5 H2(g)", "rev-vdW-DF2": 3.54, "r²SCAN+rVV10": 4.02, "optB88-vdW": 3.48, "RPBE": 4.76, "range": "1.28 eV, 32% of their mean size (0.54 eV without RPBE)", "signs": "agree"}, "in_rev-vdW-DF2": {"bonded": "C to 2 Al and 2 Ti; C to 1 Al (×2)", "bonds_to_the_slab_Å": {"C1–Al(s)": [2.1, 2.33], "C1–Ti(s)": [2.15, 2.2], "C2–Al(s)": [2.44], "C3–Al(s)": [2.06]}, "own_bonds_Å": {"C1–C2": 1.41, "C2–C3": 1.46, "C3–H4": 1.1, "C3–H5": 1.1, "C2–C6": 1.5, "C6–H7": 1.1, "C6–H8": 1.1, "C6–H9": 1.1}, "bader_charge_e": -2.01, "bader_charges_e": {"C1": -1.5, "C2": -0.04, "C3": -0.54, "H4": 0.01, "H5": 0.02, "C6": 0.01, "H7": 0.02, "H8": -0.02, "H9": 0.02}, "work_function_eV": {"clean": 4.29, "with_it": 4.0}, "d_band_centre_of_the_bonded_atoms_when_clean_eV": 1.13, "largest_move_of_a_slab_atom_Å": 0.36, "poses_and_their_eV_above_it_on_the_structures_mesh": [["C to 2 Al and 2 Ti; C to 1 Al (×2)", 0.0], ["C to 2 Al and 2 Ti; C to 1 Al (×2)", 0.24]], "structure_Å": "C1 0.00 0.00 0.47; C2 0.41 0.31 1.78; C3 1.68 -0.24 2.24; H4 2.12 0.22 3.13; H5 1.70 -1.34 2.29; C6 -0.30 1.24 2.72; H7 0.40 2.03 3.06; H8 -1.17 1.73 2.27; H9 -0.62 0.69 3.62; Ti(s) 0.11 1.39 -1.22; Ti(s) 0.16 -1.33 -1.21; Al(s) -2.05 0.03 0.06; Al(s) 2.32 0.02 0.30"}, "run_times": ["a search for a fragment's poses with the learned potential PET-MAD (93 atoms): 457 s on 16 vCPUs (AMD EPYC).", "relaxations with a learned potential, and not DFT (93 atoms): 22 s on one shared H100.", "rev-vdW-DF2 relaxation of a slab, 6 runs (84 to 93 atoms): 24 to 699 s each on 16 vCPUs (AMD EPYC, Intel Xeon).", "rev-vdW-DF2 single point on a slab, with a search for lower electronic states, 3 runs (84 to 93 atoms): 22 to 260 s each on 16 vCPUs (AMD EPYC).", "r²SCAN+rVV10 single point on a slab, with a search for lower electronic states, 2 runs (84 to 93 atoms): 85 to 346 s each on 16 vCPUs (AMD EPYC, Intel Xeon).", "optB88-vdW single point on a slab, with a search for lower electronic states, 2 runs (84 to 93 atoms): 35 to 42 s each on 16 vCPUs (AMD EPYC).", "RPBE single point on a slab, with a search for lower electronic states, 2 runs (84 to 93 atoms): 26 to 45 s each on 16 vCPUs (AMD EPYC).", "rev-vdW-DF2 force constants of an adsorbate by finite differences in the DFT code, 2 runs (93 atoms): 359 to 539 s each on 16 vCPUs (AMD EPYC)."]}